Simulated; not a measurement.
{"formula": "Sr2CuAu4Si3", "space_group": "P-4m2", "property": "relaxed structure and formation energy", "method": {"name": "r²SCAN", "program": "our DFT code", "known_error": "On alloys and other crystals with few anions or none in our tests, it missed measured formation enthalpies by 0.05 eV per atom and volumes by 1.5% on average. Its competing phases and elements may have used any of our builds. Put on one zero, their energies agreed within 0.13 meV per atom in nine of ten, but about one magnetic run in fifty ended in another state."}, "notes": ["A learned potential took the relaxation's first steps, and DFT finished it. No distortion of lower symmetry was looked for, except any that an order of spins or orbitals brings, so the crystal may be unstable against one.", "The values with spin–orbit coupling rest on a further run, with no atom moved. All the others leave it out. In our tests on six compounds, our DFT code and VASP differed by 0.01 eV per atom on average in the coupling's effect on the formation energy.", "The hull is built from a list of measured and predicted phases of these elements, in the same method. Most of those were relaxed by a learned potential and then loosely by DFT, which in a few left the potential's cell as it was.", "In our tests the cohesive energies of 22 transition metals missed by 0.4 eV per atom on average, and a compound carries its elements' errors in proportion.", "The states at the Fermi level are averaged over about 0.1 eV.", "A label such as Au1 counts that element's sites, in the structure's order.", "The formation energy is relative to fcc Sr (ferromagnetic in r²SCAN, unlike the real metal; the moments lower that metal by about 8 meV per Sr atom), fcc Cu, fcc Au and diamond Si.", "Our list of phases has no other structure of this formula, so none was compared."], "values": {"formation_energy_eV_per_atom": -0.499, "energy_above_hull_meV_per_atom": 47, "cohesive_energy_eV_per_atom": 4.02, "band_gap_eV": 0.0, "states_at_fermi_level_per_eV_per_atom": 0.32, "unenhanced_sommerfeld_coefficient_mJ_per_K2_per_mol_of_atoms": 0.76, "density_g_per_cm3": 9.3, "volume_Å3_per_atom": 19.84, "magnetic_order": "none", "formation_energy_with_spin_orbit_eV_per_atom": -0.524, "band_gap_with_spin_orbit_eV": 0.0, "states_at_fermi_level_with_spin_orbit_per_eV_per_atom": 0.33, "dimensions_of_bonding": 3, "is_polar": false, "nearest_neighbours_Å": {"Au–Si": 2.47, "Cu–Au": 2.55, "Sr–Cu": 3.34}, "neighbours": {"Sr": "2 Cu at 3.34 Å, 6 Si (2 at 3.34 and 4 at 3.36 Å) and 8 Au (4 at 3.36 and 4 at 3.39 Å) [1 more Si at 3.91 Å]", "Cu": "4 Au at 2.55 Å, 4 Si at 3.13 Å and 4 Sr at 3.34 Å", "Au1 and Au2": "4 Si at 2.58 Å, 4 Au at 3.13 Å and 4 Sr at 3.39 Å", "Au3": "3 Si (1 at 2.47 and 2 at 2.55 Å), 2 Cu at 2.55 Å and 4 Sr at 3.36 Å", "Si1": "4 Au at 2.55 Å, 4 Cu at 3.13 Å and 4 Sr at 3.34 Å", "Si2": "5 Au (1 at 2.47 and 4 at 2.58 Å) and 4 Sr at 3.36 Å [1 more Sr at 3.91 Å]"}, "lowest_mixture_of_other_formulas": [{"formula": "SrAu3Si", "space_group": "P4/nmm", "share_of_atoms": 0.611, "formation_energy_eV_per_atom": -0.606, "structure_is_by_analogy": true}, {"formula": "Sr2AuSi3", "space_group": "Fmmm", "share_of_atoms": 0.2, "formation_energy_eV_per_atom": -0.692, "structure_is_from": "OQMD"}, {"formula": "SrCu9Si4", "space_group": "I4/mcm", "share_of_atoms": 0.156, "formation_energy_eV_per_atom": -0.243, "structure_is_from": "the Materials Project"}, {"formula": "Si", "share_of_atoms": 0.033}], "energy_above_that_mixture_meV_per_atom": 47}, "structure": {"cell": {"a": 4.423, "c": 10.146}, "sites": [["Sr", "2g", 0, 0.5, 0.2463], ["Cu", "1a", 0, 0, 0], ["Au", "1c", 0.5, 0.5, 0.5], ["Au", "1d", 0, 0, 0.5], ["Au", "2g", 0, 0.5, 0.8751], ["Si", "1b", 0.5, 0.5, 0], ["Si", "2g", 0, 0.5, 0.6317]], "relaxed_in": "r²SCAN", "before_relaxation": {"source": "a calculated one from the Alexandria database", "space_group": "P-4m2", "cell": {"a": 4.484, "c": 10.168}, "sites": [["Sr", "2g", 0, 0.5, 0.2461], ["Cu", "1a", 0, 0, 0], ["Au", "1c", 0.5, 0.5, 0.5], ["Au", "1d", 0, 0, 0.5], ["Au", "2g", 0, 0.5, 0.8749], ["Si", "1b", 0.5, 0.5, 0], ["Si", "2g", 0, 0.5, 0.6298]]}}, "notes_on_the_results": {"notes": ["No lower state came from starting with parallel spins."]}, "run_times": {"relaxation_and_ground_state": ["The learned potential PET-MAD, first guess at the structure, which DFT may not use (10 atoms): 13 s on 4 vCPUs (AMD EPYC).", "Our DFT code, r²SCAN single point, 5 runs (10 atoms): from 13 s (192 k-points, light settings) to 25 s (432 k-points) on 4 vCPUs (AMD EPYC), summing to 99 s.", "Our DFT code, r²SCAN relaxation (10 atoms, 196 k-points, 4 steps): 10 s on 16 vCPUs (AMD EPYC).", "Our DFT code, r²SCAN single point with band energies (10 atoms, 256 k-points, bands at 115 k-points): 17 s on 16 vCPUs (AMD EPYC).", "Our DFT code, r²SCAN single point with density of states (10 atoms, 147 k-points, 1,176-point k-mesh for the density of states): 14 s on 16 vCPUs (AMD EPYC).", "Our DFT code, r²SCAN+SOC single point with density of states (10 atoms, 147 k-points, 1,176-point k-mesh for the density of states): 40 s on 16 vCPUs (AMD EPYC).", "Together these used 29 vCPU-minutes."]}}